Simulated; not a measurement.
{"formula": "SrPdZn", "space_group": "P-6m2", "property": "optical response and colour of a metal", "method": {"name": "r²SCAN", "program": "dft", "known_error": "In our tests on 21 metals, its reflectance near 633 nm missed the measured one by 4 percentage points in the median, but by 19 to 28 in copper, TiN and AuAl₂, and in an earlier test by 38 in VN."}, "notes": ["The spectrum is that of independent particles, without local fields or spin–orbit coupling. The free electrons' damping isn't calculated, but taken as 0.1 eV. The transitions between bands are smeared by 0.1 eV, and their lifetimes, which would smooth peaks and dips, are left out.", "The lowest plasmon is taken as the first energy at which ε₁ rises through zero with an ε₂ under 2, or under 5 if that zero is sharp. The strongest peak of energy loss can lie far higher."], "structure": {"cell": {"a": 4.378, "c": 4.338}, "sites": [["Sr", "1a", 0, 0, 0], ["Pd", "1d", "1/3", "2/3", 0.5], ["Zn", "1f", "2/3", "1/3", 0.5]], "relaxed_in": "r²SCAN", "starting_structure": "a calculated one from the Alexandria database"}, "values": {"unscreened_plasma_energy_of_free_electrons_eV": 5.26, "least_unscreened_plasma_energy_over_polarisations_eV": 4.11, "polarisation_of_plasmon_and_onset": "across c", "lowest_plasmon_eV": 6.62, "interband_onset_eV": null, "reflectance_percent": {"450 nm": 49, "550 nm": 62, "633 nm": 58, "650 nm": 57}, "permittivity_at_633_nm": {"ε1": -7.7, "ε2": 13}, "interband_ε2": {"0.5 eV": 48, "0.75 eV": 16, "1 eV": 7.2, "1.25 eV": 12, "1.5 eV": 16, "2 eV": 12, "3 eV": 6.5, "5 eV": 2.4}, "plasmonic_quality_−ε1/ε2_at_633_nm": 0.6, "colour_CIELAB": {"L*": 82, "a*": -7, "b*": 10, "C*": 12}, "sunlight_absorbed_by_an_opaque_piece_percent": 39, "daylight_through_a_10_nm_film_percent": 35, "width_of_hyperbolic_range_eV": 0.0, "absorption_of_a_small_sphere_in_water_um2_per_um3": {"400 to 700 nm": 28, "700 to 1350 nm": 9.5}, "mean_interband_ε2_from_800_to_2500_nm": 18}, "ground_state": {"method": "r²SCAN", "program": "dft", "energy_above_hull_meV_per_atom": 7, "magnetic_order": "none"}, "notes_on_the_results": {"notes": ["A reflectance is a flat surface's at normal incidence, and the colour is that of its mirror reflection in daylight. They and ε are means over polarisations. The film is free-standing, and the sunlight is AM1.5G. The sphere is far smaller than the wavelength, and a value for a range is a mean over photon energy.", "The crystal is so anisotropic that the film is calculated from the whole tensor of ε, and not from its mean. The film's value is the daylight that passes through flat grains which are much wider than the wavelength, averaged over all their orientations, for unpolarised light that falls face on. A single crystal 10 nm thick would pass 32 to 37%, depending on its orientation. A film whose grains are far smaller than its thickness would pass 35%, by Bruggeman's effective medium. We haven't tested either model of the grains against a measured film, and grains of a size between them can give a value outside both.", "The free electrons' plasma energy is 5.26 eV (5.7 across c and 4.1 along c). The plasmon is given for light polarised across c, where the crystal conducts best. That polarisation's ε₁ first rises through zero at 1.25 eV, but with an ε₂ of 18 that is too damped to count as a plasmon. The lowest zero that is sharp, or has little loss, is the plasmon at 6.62 eV. By axis, the lowest plasmons are: 6.62 eV (a zero at 1.25 eV is too damped) across c and none under 8 eV (a zero at 1.48 eV is too damped) along c.", "Up to 8 eV, the mean ε₂ of the transitions between bands has local peaks of 47 at 0.5 eV and 18 at 1.4 eV. For light polarised across c, the ε₂ of the transitions between bands is already over 1 at 0.3 eV, the lowest energy that is looked at, so no onset is given. A clear window, in which it stays under 1 just above the plasmon, is looked for only where the plasmon lies under 5 eV.", "At 633 nm, by axis, ε is −14 + 16i across c and 5.1 + 7.4i along c. Depending on the polarisation, it reflects 71% across c and 31% along c, a contrast of 40 points.", "Between 0.5 and 5 eV, a small sphere of it in water absorbs with its most prominent peak at 4.92 eV, where its cross-section for each volume is 161 μm² per μm³ and ε is −2.8 + 2.3i for the polarisation that absorbs most. The sphere's plasmon needs ε₁ near −3.5 and a small ε₂.", "From 1.49 eV to 2.46 eV, ε₁ is negative for one polarisation and positive for another, and that is the widest of several such stretches. But to count as hyperbolic it has to be larger in size than ε₂ in both, and no such range is 0.05 eV wide. Within that stretch it comes nearest at 2.08 eV, where ε is −14 + 12i across c and 6.5 + 8.3i along c.", "The remaining notes are on the crystal's structure and ground state.", "The crystal lies 7 meV per atom above another structure of this formula, one from Alexandria in space group P6_3/mmc."]}, "run_times": {"this_property": ["r²SCAN single point with independent-particle optics (3 atoms, 10×10×10 k-mesh, 52 bands, k·p interpolation between the k-points): 18 s on 4 vCPUs (AMD EPYC)."]}}